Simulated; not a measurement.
{"formula": "Pt2IrSe6", "space_group": "C2/m", "property": "Bader charges", "method": {"name": "r²SCAN+rVV10, with Bader's analysis of the density", "program": "our DFT code", "known_error": "In our tests on over 100 crystals, our DFT code's and VASP's mean charges of an element differed by 0.01 e in the median, and by about 0.3 e at most, in perchlorates, where our DFT code's match a calculation with all the electrons."}, "notes": ["A Bader charge is not an oxidation state: in a salt it's usually smaller, and in an alloy it also counts how the atoms share the space.", "Our own script averages the atoms' charges, and gives any maximum of the density on a bond between two like atoms of a non-metal or metalloid to those atoms.", "Electrons between the atoms, as in an electride, count as an atom's unless the density has a maximum there.", "The values leave out spin–orbit coupling."], "structure": {"cell": {"a": 15.522, "b": 3.688, "c": 6.925, "beta": 98.47}, "sites": [["Pt", "4i", 0.3337, 0, 0.6656], ["Ir", "2a", 0, 0, 0], ["Se", "4i", 0.161, 0, 0.0881], ["Se", "4i", 0.1702, 0, 0.5804], ["Se", "4i", 0.4956, 0, 0.7568]], "relaxed_in": "r²SCAN+rVV10", "starting_structure": "a calculated one from the Alexandria database"}, "values": {"mean_charges_e": {"Pt": 0.16, "Ir": 0.26, "Se": -0.1}, "mean_basin_volumes_Å3": {"Pt": 17.6, "Ir": 17.3, "Se": 23.9}}, "ground_state": {"method": "r²SCAN+rVV10", "program": "our DFT code", "energy_above_hull_meV_per_atom": 53, "magnetic_order": "none"}, "run_times": {"this_property": ["Our DFT code, r²SCAN+rVV10 single point with Bader charges (9 atoms, 480 k-points): 16 s on 16 vCPUs (AMD EPYC)."]}}